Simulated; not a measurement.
{"formula": "Rb5TaTl2As4", "space_group": "Pnma", "property": "Bader charges", "method": {"name": "r²SCAN+rVV10, with Bader's analysis of the density", "program": "our DFT code", "known_error": "In our tests on over 100 crystals, our DFT code's and VASP's mean charges of an element differed by 0.01 e in the median, and by about 0.3 e at most, in perchlorates, where our DFT code's match a calculation with all the electrons."}, "notes": ["Sites are numbered by element in the order of the structure's list, and are given only where an element's atoms differ by 0.05 e or more.", "A Bader charge is not an oxidation state: in a salt it's usually smaller, and in an alloy it also counts how the atoms share the space.", "Our own script averages the atoms' charges, and gives any maximum of the density on a bond between two like atoms of a non-metal or metalloid to those atoms.", "The values leave out spin–orbit coupling.", "The remaining notes are on the crystal's structure and ground state.", "The gap in r²SCAN+rVV10 is typically 20 to 30% too narrow, by our tests."], "values": {"mean_charges_e": {"Rb": 0.75, "Ta": 1.37, "Tl": 0.0, "As": -1.28}, "charges_of_unlike_sites_e": {"Tl1": 0.04, "Tl2": -0.05}, "mean_basin_volumes_Å3": {"Rb": 29.6, "Ta": 18.0, "Tl": 38.6, "As": 41.4}}, "structure": {"cell": {"a": 19.159, "b": 11.066, "c": 7.708}, "sites": [["Rb", "4c", 0.0216, 0.25, 0.1027], ["Rb", "8d", 0.078, 0.0254, 0.6962], ["Rb", "8d", 0.2483, 0.5511, 0.4801], ["Ta", "4c", 0.3369, 0.25, 0.5831], ["Tl", "4c", 0.1855, 0.25, 0.3185], ["Tl", "4c", 0.4463, 0.25, 0.9277], ["As", "4c", 0.2103, 0.25, 0.6685], ["As", "4c", 0.3355, 0.25, 0.2633], ["As", "8d", 0.102, 0.5682, 0.198]], "relaxed_in": "r²SCAN+rVV10", "starting_structure": "a calculated one from the Materials Project"}, "ground_state": {"method": "r²SCAN+rVV10", "program": "our DFT code", "energy_above_hull_meV_per_atom": 0, "magnetic_order": "none"}, "run_times": {"this_property": ["Our DFT code, r²SCAN+rVV10 single point with Bader charges (48 atoms, 24 k-points): 48 s on 16 vCPUs (AMD EPYC)."]}}